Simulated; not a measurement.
{"formula": "La2NiPdGe4", "space_group": "Amm2", "property": "electric field gradients and quadrupole couplings", "method": {"name": "r²SCAN", "program": "our DFT code", "known_error": "In our tests on 74 crystals, 83 quadrupole couplings of various elements lay typically 10% from the measured ones, and within 25% four times in five, though small ones can be far off."}, "notes": ["The gradients are for atoms at rest. Vzz is the tensor's principal value of largest size. A coupling is the size of eQVzz/h, for the isotope's tabulated quadrupole moment Q (Stone, IAEA, INDC(NDS)-0833, 2021). A site's number counts its element's sites in the structure's order.", "The gradient at Ni is less sure than the known error says. In our repeats of gradients over 0.3 × 10²¹ V/m² that passed our other checks, our DFT code's and VASP's sizes differed by over a quarter at 17 of 48 sites of Ni and 12 of 44 of Ir, against 4% of all others."], "caution": "Some of these results are doubtful; see the notes after them.", "values": {"sites": {"La1": {"Vzz_1e21_V_per_m2": 3.45, "asymmetry": 0.74, "Vzz_axis": "along c (towards a neighbouring Ni)", "isotope": "139La", "quadrupole_coupling_size_MHz": 17.2, "highest_NQR_line_MHz": 3.47}, "La2": {"Vzz_1e21_V_per_m2": 2.73, "asymmetry": 0.86, "Vzz_axis": "along c", "isotope": "139La", "quadrupole_coupling_size_MHz": 13.6, "highest_NQR_line_MHz": 2.68}, "Ni": {"Vzz_1e21_V_per_m2": 1.66, "asymmetry": 0.86, "isotope": "61Ni", "quadrupole_coupling_size_MHz": 6.51, "highest_NQR_line_MHz": 3.64}, "Pd": {"Vzz_1e21_V_per_m2": null}, "Ge1": {"Vzz_1e21_V_per_m2": -10.2, "asymmetry": 0.23, "isotope": "73Ge", "quadrupole_coupling_size_MHz": 48.4, "highest_NQR_line_MHz": 8.04}, "Ge2": {"Vzz_1e21_V_per_m2": 9.34, "asymmetry": 0.16, "isotope": "73Ge", "quadrupole_coupling_size_MHz": 44.2, "highest_NQR_line_MHz": 7.36}, "Ge3": {"Vzz_1e21_V_per_m2": 9.1, "asymmetry": 0.32, "isotope": "73Ge", "quadrupole_coupling_size_MHz": 43.1, "highest_NQR_line_MHz": 7.13}, "Ge4": {"Vzz_1e21_V_per_m2": -9.83, "asymmetry": 0.78, "isotope": "73Ge", "quadrupole_coupling_size_MHz": 46.6, "highest_NQR_line_MHz": 7.38}}}, "structure": {"cell": {"a": 4.316, "b": 4.369, "c": 17.174}, "sites": [["La", "2a", 0, 0, 0], ["La", "2b", 0.5, 0, 0.2159], ["Ni", "2a", 0, 0, 0.7893], ["Pd", "2b", 0.5, 0, 0.4276], ["Ge", "2a", 0, 0, 0.3525], ["Ge", "2a", 0, 0, 0.6521], ["Ge", "2b", 0.5, 0, 0.5715], ["Ge", "2b", 0.5, 0, 0.8523]], "relaxed_in": "r²SCAN", "starting_structure": "a calculated one from the Open Quantum Materials Database"}, "ground_state": {"method": "r²SCAN", "program": "our DFT code", "energy_above_hull_meV_per_atom": 2, "magnetic_order": "none"}, "notes_on_the_results": {"notes": ["In 10²¹ V/m², Vzz comes out as −2.09 (asymmetry 0.77) at Pd. That isn't given as a value, since it's what is left of large parts that cancel, on which our codes have disagreed.", "At Ni, Ge1, Ge2, Ge3 and Ge4, a coarser mesh of k-points may change the gradient by up to a quarter, or by 0.04 × 10²¹ V/m² where it is small.", "Where the asymmetry is near 1, Vzz's sign and axis say little."]}, "run_times": {"this_property": ["Our DFT code, r²SCAN single point with electric field gradients, 2 runs (8 atoms): 39 s (1,152 k-points) and 62 s (2,560 k-points) on 16 vCPUs (AMD EPYC)."]}}